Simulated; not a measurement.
{"formula": "Ag2AlSnTe4", "space_group": "I-4", "property": "Mössbauer parameters", "of": {"nucleus": "119Sn"}, "method": {"name": "r²SCAN+rVV10", "program": "dft", "known_error": "In our tests its isomer shifts missed 27 measured ones by 0.12 mm/s on average, and its splittings were typically a quarter off, and too large for tin(II)."}, "notes": ["The parameters are for atoms at rest. Velocities are for the γ ray of 23.87 keV. The splitting has the sign of eQVzz, for the excited level's tabulated quadrupole moment Q of −132 mb (Stone, IAEA, INDC(NDS)-0833, 2021).", "The hyperfine field rests on the calculated magnetic order, leaves out its orbital and dipolar parts, and isn't given as a value. At Sb in Pd₂MnSb it was 15% too large (Phys. Rev. C 13, OSTI 7362589).", "The isomer shift is against CaSnO₃ or SnO₂, from the density at the nucleus by a straight line that is fitted to the measured shifts of 27 sites. How well it ranks similar crystals hasn't been tested.", "Spin–orbit coupling is left out, which can move the gradients at and beside Sn and Te. In our tests it moved some heavy elements' by next to nothing, and Bi's in Bi₂Se₃ by over half.", "The gradients are those of the magnetic state, whose order, uneven filling of the orbitals or slight distortion can give a site a gradient or an asymmetry that the structure's symmetry forbids."], "caution": "The crystal's structure or ground state is in some doubt; see the notes after the results.", "values": {"sites": {"Sn": {"isomer_shift_mm_per_s": 3.05, "quadrupole_splitting_mm_per_s": 0.12, "Vzz_1e21_V_per_m2": -1.45, "asymmetry": 0, "Vzz_axis": "along c", "contact_hyperfine_field_T": null}}}, "structure": {"cell": {"a": 6.441, "c": 12.686}, "sites": [["Ag", "2a", 0, 0, 0], ["Ag", "2c", 0, 0.5, 0.25], ["Al", "2b", 0, 0, 0.5], ["Sn", "2d", 0, 0.5, 0.75], ["Te", "8g", 0.2272, 0.2512, 0.3843]], "relaxed_in": "r²SCAN+rVV10", "starting_structure": "a calculated one from the Alexandria database"}, "ground_state": {"method": "r²SCAN+rVV10", "program": "dft", "energy_above_hull_meV_per_atom": 96, "magnetic_order": "ferromagnetic", "kind_of_order_is_decided_in_this_method": false}, "notes_on_the_results": {"notes": ["At Sn the calculation gives a contact hyperfine field of +24.5 T, counted as positive along the crystal's net spin moment.", "By Löwdin's projections, Sn's valence shell holds 1.72 s and 2.02 p electrons, of which the p orbital along the axis of Vzz holds 0.69 electrons, and the two across it 0.66 each on average. These counts move charge from anions to cations, so they compare only between sites with like neighbours, and to about 0.03 electron. In our tests an imbalance of under 0.2 electron followed the gradient poorly. In a few test crystals an s electron was worth about +3.6 mm/s of shift, and a p electron −0.4.", "The remaining notes are on the crystal's structure and ground state.", "The magnetic order is undecided, since no order with opposed spins was tried. DFT often gives a metal weak moments that the real one lacks, so this one's may not be real."]}, "run_times": {"this_property": ["r²SCAN+rVV10 single point with electric field gradients, 2 runs (8 atoms, spin-polarised): 2.1 min (800 k-points) and 4.4 min (1,600 k-points) on 16 vCPUs (AMD EPYC).", "r²SCAN+rVV10 single point (8 atoms, 432 k-points, spin-polarised): 72 s on 16 vCPUs (AMD EPYC).", "Together these used 2.1 vCPU-hours."]}}